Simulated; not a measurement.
{"formula": "SiC", "space_group": "P6_3mc", "property": "point defect", "of": {"defect": "Cr on C's site", "site": ["C", "2a", 0, 0, 0.1874]}, "method": {"name": "r²SCAN supercell at one k-point, searched from several starting structures in PBEsol, corrected for its size, and set against HSE06's band edges, with the energies of the states that are stable or nearly so from a larger supercell of 184 atoms", "program": "VASP 6.6.1, with our DFT code for the band edges and the permittivity, and pydefect 0.10.1 for the correction", "known_error": "Twenty-nine levels of Ti to Cu, nearly all in tetrahedral semiconductors, were 0.2 eV from measured ones on average, but both in gaps of over 3.5 eV were 0.8 too high; formation energies were 0.5 eV off for Schottky and Frenkel pairs, nearly all in halides, and a like calculation of neutral oxygen vacancies was 0.8 eV off; those tests had no larger supercell. This method failed a later check on 3d metals on a host atom's site, though it would have passed without the cases in Ge. It missed 8 of 35 measured levels, and we allowed at most a fifth. With each missed one put at a band edge, it was off by 19% of the gap on average, and a guess of mid-gap by 23%. That leaves out 10 more, which it hadn't been run for. Of the 19 in hosts other than Ge it missed 1, and was off by 10%, against that guess's 24%."}, "notes": ["The remaining notes are on the crystal's structure and ground state.", "A crystal with this formula and space group has been made, but this one began from another, predicted structure, and needn't have the same arrangement of atoms.", "The gap in r²SCAN is typically 20 to 30% too narrow, by our tests."], "caution": "Some of these results are doubtful; see the notes after them.", "structure": {"cell": {"a": 3.078, "c": 10.076}, "sites": [["Si", "2a", 0, 0, 0], ["Si", "2b", "1/3", "2/3", 0.2501], ["C", "2a", 0, 0, 0.1874], ["C", "2b", "1/3", "2/3", 0.4381]], "relaxed_in": "r²SCAN", "starting_structure": "a calculated one from the Alexandria database"}, "values": {"host_band_gap_eV": 3.14, "stable_charges": [3, 2, 1, 0, -1], "further_charges_may_be_stable": true, "transition_levels": [{"charges": "+3/+2", "above_valence_band_eV": 0.3, "below_conduction_band_eV": 2.84}, {"charges": "+2/+1", "above_valence_band_eV": 0.72, "below_conduction_band_eV": 2.42}, {"charges": "+1/0", "above_valence_band_eV": 2.14, "below_conduction_band_eV": 1.0}, {"charges": "0/-1", "above_valence_band_eV": 2.9, "below_conduction_band_eV": 0.24}], "formation_energy_with_fermi_level_at_valence_band_top_eV": {"+3": 3.64, "+2": 3.93, "+1": 4.66, "0": 6.8, "-1": 9.7, "-2": 13.15}, "formation_energy_with_fermi_level_in_mid_gap_eV": 6.23, "growth_for_these_energies": {"favours_the_defect": "most", "chemical_potentials_from_elements_at_0_K_eV": {"Cr": -0.15, "C": -0.27}, "in_equilibrium_with": ["solid Cr₅Si₃ (structure by analogy)", "solid CrSi₂ from the Materials Project"]}, "unpaired_electrons": {"+3": 1, "+2": 2, "+1": 3, "0": 2, "-1": 1}, "capture_of_a_carrier": {"charge_before": 0, "captures": "hole", "zero_phonon_line_eV": 2.14, "relaxation_energy_eV": 0.51, "mean_phonon_energy_meV": 63, "huang_rhys_factor": 8.2, "classical_barrier_to_nonradiative_capture_eV": 1.29, "emission_peak_if_radiative_eV": 1.63, "emission_width_at_300_K_eV": 0.46}}, "measured": ["Measured on SiC (4H, P63mc): defect level below the conduction band 0.74 eV (for Cr, donor).", "Measured on SiC (4H, P63mc): defect level below the conduction band 0.18 eV (for Cr, acceptor, cubic site, DLTS and radiotracer).", "Measured on SiC (4H, P63mc): defect level below the conduction band 0.74 eV (for Cr, acceptor, deep Cr3 level, DLTS).", "Measured on SiC (4H, P63mc): defect level below the conduction band 0.15 eV (for Cr, donor).", "Measured on SiC (4H, P63mc): defect level below the conduction band 0.18 eV (for Cr, donor).", "Measured on SiC (4H, P63mc): defect level below the conduction band 0.74 eV (for Cr, acceptor).", "Measured on SiC (4H, P63mc): defect level below the conduction band 0.74 eV (for Cr, acceptor, Cr3 centre, DLTS and radiotracer)."], "ground_state": {"method": "r²SCAN", "program": "our DFT code", "energy_above_hull_meV_per_atom": 0, "magnetic_order": "none"}, "notes_on_the_results": {"notes": ["Charges from +3 to −2 were calculated, in a supercell of 96 atoms whose images lie 10.1 Å apart. There, at one mean-value k-point, away from Γ, VASP relaxed 78 defect structures with PBEsol, and then, with r²SCAN, the best at each charge that the defect held. A relaxation stops, often at its first step in the second functional, once it is predicted to gain under 4 meV more in the first or 8 meV in the second, and that gain is counted. One that runs out of steps may have up to 50 meV left. The size correction (after Kumagai and Oba) uses a static permittivity of 9.8 to 10.4 by axis. Each of two sites of C had its own search through the charges. The numbers here are for the site C1, on which the defect costs least in r²SCAN, to within 0.05 eV, at a charge of 0.", "Aligned by the mean electrostatic potential, HSE06's valence-band top lies 0.49 eV below r²SCAN's, and its conduction-band bottom 0.04 eV above r²SCAN's, whose gap is 2.61 eV with the supercell's settings. Unless it is said below, a deep level stays put while those edges move, so its depth changes by that edge's shift.", "With r²SCAN, VASP also relaxed the states that are stable or nearly so in a larger supercell, of 184 atoms whose images lie 13.0 Å apart, and corrected them likewise. That changed their energies by −0.11 eV at +3, −0.07 eV at +2, −0.05 eV at +1, 0.00 eV at 0 and −0.01 eV at −1. The results include those changes, while the structures, the relaxation that follows a capture and any other state's energy are the first cell's. Counting from the valence-band top, the first cell alone gave (+3/+2) at 0.25 eV; (+2/+1) at 0.71 eV; (+1/0) at 2.08 eV; (0/−1) at 2.92 eV.", "At a charge of +2, with two unpaired electrons and 88% of the atoms' spin on one Cr, it has 3 C at 2.03 to 2.07 Å and 3 Si at 2.22 Å, where C had 4 Si at 1.89 Å (of which 1 Si is now 3.37 Å away), and lies 1.5 Å off the site. At a charge of +1, with three unpaired electrons and 87% of the atoms' spin on one Cr, it has 3 C at 2.15 Å and 6 Si at 2.17 to 2.61 Å, where C had 4 Si at 1.89 Å (of which 1 Si is now 3.03 Å away), and lies 1.3 Å off the site. At a charge of +3, with one unpaired electron and 80% of the atoms' spin on one Cr, it has 3 C at 1.97 to 2.02 Å and 3 Si at 2.24 Å, where C had 4 Si at 1.89 Å (of which 1 Si is now 3.57 Å away), and lies 1.6 Å off the site. At a charge of 0, with two unpaired electrons and 83% of the atoms' spin on one Cr, it has 3 Si at 2.13 Å and 3 C at 2.28 Å, where C had 4 Si at 1.89 Å (of which 1 Si is now 2.67 Å away), and lies 1.1 Å off the site. At a charge of −1, with one unpaired electron and 82% of the atoms' spin on one Cr, it has 3 Si at 2.10 Å and 3 C at 2.24 to 2.32 Å, where C had 4 Si at 1.89 Å (of which 1 Si is now 2.61 Å away), and lies 1.1 Å off the site.", "At a charge of 0 the defect can capture a hole from the valence-band top, which frees 2.14 eV. The atoms then move, by 1.9 amu^½ Å in mass-weighted distance, and give 0.51 eV to phonons, so the emission peaks at 1.63 eV. Of that relaxation, 0.09 eV is the correction for the cell's size, mostly for the ions' polarisation beyond it. The motion and its forces are only those within the cell. By the forces that set off that motion, the phonons' mean energy is 63 meV, and so the Huang–Rhys factor is 8.2. That makes the band 0.42 eV wide at half its height in the cold, and 0.46 eV at 300 K. The two states' parabolas cross 1.3 eV up, which is the classical barrier to capture without light. Any error in HSE06's gap passes into these energies. Stiff modes rule the phonons' mean energy, so the Huang–Rhys factor is a lower bound. This isn't the light of a transition within Cr's own d or f shells, which wasn't calculated. In our tests in GaN, this method's emission peaks were 0.15 to 0.9 eV too low.", "Where Cr has a partly filled d or f shell, its levels are less sure, since r²SCAN misplaces such a shell. That near the valence-band top, and at so high a charge, (+3/+2) may not lie in the gap at all, given the error of the correction for the cell's size.", "The levels on the other site are only for information, and are from r²SCAN's energies in the first supercell, counted from HSE06's valence-band top. On C2 it costs 0.49 eV more in mid-gap, and has (+3/+2) at 0.44 eV; (+2/+1) at 1.46 eV; (+1/0) at 2.10 eV; (0/−1) at 2.53 eV.", "The size correction reaches 2.0 eV in the first supercell, so the energy at a charge of +3 is less sure. The level (+3/+2) lies inside r²SCAN's own valence band, and would leave the gap if it moved with that edge to HSE06's. No charge more positive than +3 was calculated, though it may reach one, so a level may be missing, and the formation energy too high. Only the nearest neighbours are listed, so longer bonds may be left out. An element's sites are numbered in the order in which the structure lists them. HSE06 often makes so wide a gap too narrow, by a few tenths of an eV or, in the widest, by over 2 eV, so levels may lie further from one edge or both than is given, and one just inside the true gap may be missed. The edges' error also passes into the formation energies of charged states, and of those with a shallow or localised carrier.", "The functionals r²SCAN, HSE06 and DD-RSH-CAM agree that this defect can turn positive (a donor level), but not on whether it can also turn negative (an acceptor level): in r²SCAN and HSE06 it is stable at a charge of +3, +2, +1, 0 and −1; in DD-RSH-CAM at +3, +2, +1 and 0. A level counts here however deep it is, and needn't dope the crystal. Further charges may be stable in each. Of the levels that can be compared, (+3/+2) differs most: r²SCAN, HSE06 and DD-RSH-CAM put it 10%, 2% and 0% of the way up their gaps, and differ by 10% of the gap. These results aren't independent: each hybrid starts from r²SCAN's structures and spins and tries no other charge, and r²SCAN takes HSE06's band edges.", "Across a series of dopants on C's site in this crystal, r²SCAN, HSE06 and DD-RSH-CAM mostly agree on the trend of the levels that all three give as values. Among 26 dopants, 612 pairs of those levels have the same charges and lie at least 5% of the gap apart in some functional, and all three put 551 of these pairs in the same order. That leaves out any level that one of them doesn't settle, on which they may agree less. On whether a dopant can turn positive, negative, both or neither anywhere in the gap, they agree for 20 of the 24 whose stable charges all three give."]}, "run_times": {"this_property": ["Our DFT code, r²SCAN single point (8 atoms, 192 k-points): 10 s on 4 vCPUs (Intel Xeon).", "Our DFT code, HSE06 single point with band energies (8 atoms, 192 k-points, bands at 2 k-points): 10 s on 16 vCPUs (Intel Xeon).", "Our DFT code, r²SCAN single point with band energies (8 atoms, 300 k-points, bands at 4 k-points): 7 s on 4 vCPUs (Intel Xeon).", "Our DFT code, r²SCAN DFPT Γ-point phonons, permittivity and Born charges with their ground state (8 atoms, 192 k-points, further k-points of its own for the field's response): 13 s on 16 vCPUs (Intel Xeon).", "pydefect, finite-size charge corrections, 82 runs: 2 to 3 s each on 4 vCPUs, summing to 2.9 min.", "Its runs, timed or not, include those on the perfect crystal, and any on an element, but not those behind its hull of competing phases."]}}